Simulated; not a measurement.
{"formula": "C18H12CuN2O2", "space_group": "P2_1/c", "property": "orbital make-up of the electronic states", "method": {"name": "r²SCAN+rVV10, with Löwdin's projections of the states", "program": "our DFT code", "known_error": "In our tests on 61 crystals, our DFT code and VASP agreed within 0.05 eV on a centre and 1 point on a share nine times in ten, but another choice of orbitals often changes a share by 10 to 60% of itself, and typically moves a centre by 0.1 eV, or by 0.3 for an early metal's d and 0.7 for a metal's p."}, "notes": ["Our DFT code projects the states on free atoms' orbitals, made orthogonal by Löwdin's method, and our own script averages over energy, so counts and shares are approximate.", "A shell's centre is the mean energy of the middle 80% of its filled states, over all its element's atoms, and its marks are the means around their 10% and 90% points. Its count includes its share of the bonds, so a formally empty shell has one too.", "What a shell has below the lowest energy that is counted, as in the 2s bands of N, O and F, is left out, so its count can be short.", "Energies are from the valence-band top, and states are counted down to −12 eV. A shell may have gaps between its marks, so its centre is a mean and needn't be a level. Weight in a distant band can pull a mark far out, and the centre too.", "The shares of the highest filled and the lowest empty state are means over any states that are degenerate with them. Those within 0.3 eV can differ, since a flatter band nearby can outweigh that state.", "The rest of the states lies in shells that aren't named, such as most elements' outer s, or in no orbital, as between the atoms. Most metals' empty p shells aren't projected on, so their neighbours' counts and shares take in part of that weight.", "The remaining notes are on the crystal's structure and ground state.", "r²SCAN binds monovalent Cu in oxides too weakly against divalent Cu and the metal, by about 0.1 eV for each Cu atom in our test against measurement. So it makes Cu₂O unstable against CuO and Cu, though the real one is stable.", "Without a U, the gap in r²SCAN+rVV10 of a compound with moments on an open d shell can be several times too narrow.", "r²SCAN+rVV10 can choose the wrong magnetic order, or give one to a crystal that really has none."], "caution": "The crystal's structure or ground state is in some doubt; see the notes after the results.", "values": {"filled_shells": {"N 2p": {"electrons_per_atom": 3.5, "centre_eV": -5.63, "lower_mark_eV": -10.0, "upper_mark_eV": -2.5}, "H 1s": {"electrons_per_atom": 0.7, "centre_eV": -6.47, "lower_mark_eV": -9.9, "upper_mark_eV": -4.0}, "Cu 3d": {"electrons_per_atom": 9.3, "centre_eV": -2.69, "lower_mark_eV": -5.0, "upper_mark_eV": -1.5}, "C 2p": {"electrons_per_atom": 2.7, "centre_eV": -5.5, "lower_mark_eV": -9.6, "upper_mark_eV": -1.7}, "O 2p": {"electrons_per_atom": 4.8, "centre_eV": -4.01, "lower_mark_eV": -7.6, "upper_mark_eV": -0.7}}, "shares_within_0.3_eV_of_the_valence_band_top_percent": {"C 2p": 62, "O 2p": 27, "Cu 3d": 5, "N 2p": 3, "the rest": 2}, "shares_within_0.3_eV_of_the_conduction_band_bottom_percent": {"Cu 3d": 35, "C 2p": 30, "N 2p": 14, "O 2p": 12, "H 1s": 1, "the rest": 7}, "shares_of_the_highest_filled_state_percent": {"C 2p": 65, "O 2p": 28, "Cu 3d": 4, "N 2p": 2, "the rest": 1}, "shares_of_the_lowest_empty_state_percent": {"C 2p": 73, "N 2p": 19, "O 2p": 2, "the rest": 6}, "other_spins_edge_below_the_valence_band_top_eV": 0.05, "other_spins_edge_above_the_conduction_band_bottom_eV": 0.01, "top_and_bottom_have_opposite_spins": true}, "structure": {"cell": {"a": 9.912, "b": 5.032, "c": 15.077, "beta": 119.99}, "sites": [["N", "4e", 0.1225, 0.2271, 0.962], ["H", "4e", 0.0619, 0.0806, 0.8201], ["H", "4e", 0.2297, 0.0989, 0.2925], ["H", "4e", 0.2363, 0.5907, 0.263], ["H", "4e", 0.3899, 0.7292, 0.9305], ["H", "4e", 0.4176, 0.5865, 0.7542], ["H", "4e", 0.4617, 0.576, 0.6076], ["Cu", "2a", 0, 0, 0], ["C", "4e", 0.1323, 0.2267, 0.8778], ["C", "4e", 0.1784, 0.1014, 0.6219], ["C", "4e", 0.2043, 0.0925, 0.5368], ["C", "4e", 0.2282, 0.0928, 0.3638], ["C", "4e", 0.2568, 0.586, 0.1989], ["C", "4e", 0.3047, 0.5963, 0.0297], ["C", "4e", 0.3144, 0.5888, 0.9395], ["C", "4e", 0.358, 0.7293, 0.6927], ["C", "4e", 0.3837, 0.7216, 0.6108], ["O", "4e", 0.0813, 0.2213, 0.121]], "relaxed_in": "r²SCAN+rVV10", "starting_structure": "a measured one from the Crystallography Open Database"}, "ground_state": {"method": "r²SCAN+rVV10", "program": "our DFT code", "energy_above_hull_meV_per_atom": 205, "magnetic_order": "ferromagnetic", "kind_of_order_is_decided_in_this_method": false}, "notes_on_the_results": {"notes": ["The remaining notes are on the crystal's structure and ground state.", "The magnetic order is undecided, since the lowest states are too close to rank with confidence."]}, "run_times": {"this_property": ["Our DFT code, r²SCAN+rVV10 single point with density of states (70 atoms, 45 k-points, 330-point k-mesh for the density of states, spin-polarised): 3.5 min on 16 vCPUs (AMD EPYC)."]}}